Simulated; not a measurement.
{"material": "AlN with Be on 8.33% of the cation sites and Si on 8.33% of the cation sites, stress-free", "series": ["AlN with 4 X on cation sites and 4 Si on cation sites, in a cell of 48 formula units, stress-free: the element X changes", "AlN with 4 Be on cation sites and 4 X on cation sites, in a cell of 48 formula units, stress-free: the element X changes", "AlN with n Be on cation sites and n Si on cation sites, in a cell of 48 formula units, stress-free: the number n changes"], "method": "Plane-wave PAW DFT in our DFT code, with static nuclei, in a neutral periodic cell of 48 formula units, Al40Be4Si4N48. Structures were searched with the learned potential PET-MAD, which also proposed the steps, and relaxed on r²SCAN+rVV10's forces at the k-point (¼, ¼, ¼). Values in r²SCAN, PBEsol and LDA are each relaxed again in that functional, on its own lattice, and HSE06's are single points on the r²SCAN+rVV10 structures. Energies, gaps and charges are taken on four k-points that include Γ, after a search for lower electronic states, which also tries spin in the main method, and in the others if the gap is narrow. A gap is between the last filled and the first empty level there, a defect's included. The smooth cutoff is centred at 570 eV, or 510 eV in HSE06. The cell's size and c/a are free, and it keeps its hexagonal or cubic shape. The cations are in one fixed quasi-random arrangement. Coordinations are Hoppe's effective ones, with their weighted bond lengths. The layered structure is the wurtzite's own cell, relaxed with each column's mean buckling held at zero, so it needn't be a minimum. Rock salt and zinc blende have a quasi-random arrangement of their own. Two cells' levels are lined up by the mean electrostatic potential at their N atoms. There is no vibrational, surface or interface energy.", "known_errors": ["The checks against measurements give mean differences, for r²SCAN+rVV10 unless another method is named. Our marks were set beforehand. A value's is in brackets, and changes between compositions or stresses have to be within 50% of their size, with 80% going the right way.", "The lattice constant a, against AlScN and GaScN films: 0.8% off on 13 values (mark 1%); the changes are 31% off; 9 of 9 go the right way. This met our marks.", "The ratio c/a, against AlScN, AlBN, GaScN and ZnMgO films: 0.9% off on 20 values (mark 1.5%); the changes are 33% off; 12 of 12 go the right way. This met our marks.", "The HSE06 gap, against AlScN, AlBN, AlYN and ZnMgO films: 12% off on 13 values (mark 10%); the changes are 39% off; 7 of 8 go the right way. This missed our marks.", "The dopant's share past which rock salt is lower than wurtzite, against where it first appears in films: 33% off on 4 values (mark 25%). This missed our marks. It's 49% against 35 to 40% in AlScN, 37% against 58% in ZnMgO, and 19% against 30% in AlCrN.", "Other dopants weren't checked, nor the effects of vacancies or strain.", "VASP's r²SCAN+rVV10 differs by 1% on 7 energies (of 339 meV per formula unit on average).", "In undoped crystals, on 33 energies (of 350 meV per formula unit on average), the differences from the RPA are 3% for r²SCAN+rVV10, 5% for r²SCAN, 9% for PBEsol, 6% for LDA and 4% for HSE06.", "A doped cell's stress-free phases are searched twice, the second time harder. So a lower form may remain.", "Another quasi-random arrangement of the dopants changed 36 energies between phases by 5% on average, and 27 meV per formula unit at most."], "energy_over_the_wurtzite_phase_meV_per_formula_unit": {"layered hexagonal (held flat)": {"r²SCAN+rVV10": 241.5, "r²SCAN": 250.6, "PBEsol": 206.1, "LDA": 204.5, "HSE06": 238.2, "methods_agree_on_the_sign": "yes"}, "rock salt": {"r²SCAN+rVV10": 370.0, "r²SCAN": 409.3, "PBEsol": 270.0, "LDA": 257.5, "HSE06": 356.8, "methods_agree_on_the_sign": "yes"}, "zinc blende": {"r²SCAN+rVV10": 18.2, "r²SCAN": 18.5, "PBEsol": 16.8, "LDA": 16.9, "HSE06": 22.3, "methods_agree_on_the_sign": "yes"}}, "lowest_of_these": {"r²SCAN+rVV10": "wurtzite", "r²SCAN": "wurtzite", "PBEsol": "wurtzite", "LDA": "wurtzite", "HSE06": "wurtzite"}, "changes": {"from": "AlN, stress-free", "the layered hexagonal (held flat) phase's energy over the wurtzite phase's, in meV per formula unit": {"r²SCAN+rVV10": 24.1, "r²SCAN": 23.2, "PBEsol": 21.4, "LDA": 23.3, "HSE06": 22.3, "methods_agree_on_the_sign": "yes"}, "the rock salt phase's energy over the wurtzite phase's, in meV per formula unit": {"r²SCAN+rVV10": 69.1, "r²SCAN": 67.1, "PBEsol": 61.3, "LDA": 63.5, "HSE06": 66.4, "methods_agree_on_the_sign": "yes"}, "the zinc blende phase's energy over the wurtzite phase's, in meV per formula unit": {"r²SCAN+rVV10": -29.7, "r²SCAN": -29.8, "PBEsol": -27.7, "LDA": -28.2, "HSE06": -30.0, "methods_agree_on_the_sign": "yes"}, "the wurtzite phase's gap, in eV": {"r²SCAN+rVV10": -0.38, "r²SCAN": -0.38, "PBEsol": -0.33, "LDA": -0.41, "HSE06": -0.35, "methods_agree_on_the_sign": "yes"}, "the wurtzite phase's last filled and first empty levels, in eV": {"HSE06": [0.43, 0.08]}}, "phases": {"wurtzite": {"search": "PET-MAD relaxed 51 starts, of which 51 kept this phase, and r²SCAN+rVV10 refined 2.", "r²SCAN+rVV10": {"a_A": 3.071, "c_A": 4.922, "c_over_a": 1.603, "mean_u": 0.3818, "least_and_most_buckling_of_a_column_A": [0.52, 0.66], "volume_per_cation_site_A3": 20.1, "by_element": {"Al": {"coordination": 3.9, "bond_A": 1.88, "bader_charge_e": 2.5}, "Be": {"coordination": 4.0, "bond_A": 1.814, "bader_charge_e": 1.73}, "Si": {"coordination": 4.0, "bond_A": 1.772, "bader_charge_e": 3.15}, "N": {"coordination": 3.9, "bond_A": 1.863, "bader_charge_e": -2.49}}}, "r²SCAN": {"a_A": 3.075, "c_A": 4.929}, "PBEsol": {"a_A": 3.079, "c_A": 4.93}, "LDA": {"a_A": 3.056, "c_A": 4.891}, "gap_eV": {"r²SCAN+rVV10": 4.51, "r²SCAN": 4.52, "PBEsol": 3.78, "LDA": 4.01, "HSE06": 5.28}}, "layered hexagonal (held flat)": {"r²SCAN+rVV10": {"a_A": 3.238, "c_A": 4.163, "c_over_a": 1.286, "mean_u": 0.5, "least_and_most_buckling_of_a_column_A": [0.0, 0.0], "volume_per_cation_site_A3": 18.89, "by_element": {"Al": {"coordination": 4.6, "bond_A": 1.932, "bader_charge_e": 2.53}, "Be": {"coordination": 3.5, "bond_A": 1.816, "bader_charge_e": 1.75}, "Si": {"coordination": 4.4, "bond_A": 1.821, "bader_charge_e": 3.17}, "N": {"coordination": 4.4, "bond_A": 1.911, "bader_charge_e": -2.52}}}, "r²SCAN": {"a_A": 3.24, "c_A": 4.17}, "PBEsol": {"a_A": 3.25, "c_A": 4.166}, "LDA": {"a_A": 3.226, "c_A": 4.125}, "gap_eV": {"r²SCAN+rVV10": 3.74, "r²SCAN": 3.76, "PBEsol": 3.05, "LDA": 3.17, "HSE06": 4.46}, "last_filled_and_first_empty_levels'_shifts_from_the_wurtzite_phase_eV": {"HSE06": [1.05, 0.23]}}, "rock salt": {"search": "PET-MAD relaxed 51 starts, of which 51 kept this phase, and r²SCAN+rVV10 refined 6.", "r²SCAN+rVV10": {"a_A": 4.007, "volume_per_cation_site_A3": 16.08, "by_element": {"Al": {"coordination": 6.0, "bond_A": 2.007, "bader_charge_e": 2.55}, "Si": {"coordination": 5.9, "bond_A": 1.921, "bader_charge_e": 3.17}, "Be": {"coordination": 4.2, "bond_A": 1.881, "bader_charge_e": 1.75}, "N": {"coordination": 5.8, "bond_A": 1.99, "bader_charge_e": -2.53}}}, "r²SCAN": {"a_A": 4.012}, "PBEsol": {"a_A": 4.015}, "LDA": {"a_A": 3.981}, "gap_eV": {"r²SCAN+rVV10": 4.6, "r²SCAN": 4.59, "PBEsol": 3.72, "LDA": 3.84, "HSE06": 5.24}, "last_filled_and_first_empty_levels'_shifts_from_the_wurtzite_phase_eV": {"HSE06": [0.56, 0.52]}}, "zinc blende": {"search": "PET-MAD relaxed 51 starts, of which 51 kept this phase, and r²SCAN+rVV10 refined 2.", "r²SCAN+rVV10": {"a_A": 4.319, "volume_per_cation_site_A3": 20.14, "by_element": {"Al": {"coordination": 4.0, "bond_A": 1.883, "bader_charge_e": 2.49}, "Si": {"coordination": 3.9, "bond_A": 1.768, "bader_charge_e": 3.14}, "Be": {"coordination": 3.9, "bond_A": 1.813, "bader_charge_e": 1.73}, "N": {"coordination": 3.9, "bond_A": 1.865, "bader_charge_e": -2.48}}}, "r²SCAN": {"a_A": 4.324}, "PBEsol": {"a_A": 4.329}, "LDA": {"a_A": 4.295}, "gap_eV": {"r²SCAN+rVV10": 3.3, "r²SCAN": 3.34, "PBEsol": 2.64, "LDA": 2.67, "HSE06": 3.97}, "last_filled_and_first_empty_levels'_shifts_from_the_wurtzite_phase_eV": {"HSE06": [0.0, -1.31]}}}, "r²SCAN+rVV10_structure_of_the_wurtzite_phase": {"cell_A": [[9.213, 0.0, 0.0], [0.0, 10.639, 0.0], [0.0, 0.0, 9.844]], "fractional_positions": {"Al": "0.9977 0.9984 0.9983; 0.1688 0.2498 0.9983; 0.0018 0.1665 0.2500; 0.1685 0.4159 0.2504; 0.0039 0.9990 0.5015; 0.1714 0.2452 0.5026; 0.0007 0.1662 0.7511; 0.1722 0.4194 0.7481; 0.9988 0.4992 0.9969; 0.1720 0.7496 0.9918; 0.9997 0.6668 0.2515; 0.1714 0.9186 0.2558; 0.0022 0.5023 0.5030; 0.1685 0.7529 0.5061; 0.0024 0.6679 0.7512; 0.1721 0.9155 0.7467; 0.3379 0.9996 0.9967; 0.5010 0.2488 0.9940; 0.3348 0.1637 0.2540; 0.4972 0.4161 0.2490; 0.4963 0.2472 0.5064; 0.3362 0.1668 0.7469; 0.3372 0.5031 0.9882; 0.4992 0.7516 0.9893; 0.5005 0.9206 0.2514; 0.4963 0.7550 0.5044; 0.4981 0.9168 0.7501; 0.8301 0.2473 0.9972; 0.6626 0.1659 0.2465; 0.6609 0.0007 0.4996; 0.8321 0.2467 0.5013; 0.6631 0.1667 0.7543; 0.8295 0.4158 0.7500; 0.6645 0.4985 0.9910; 0.8287 0.7536 0.9966; 0.8287 0.9203 0.2488; 0.6620 0.4992 0.5048; 0.8340 0.7533 0.5023; 0.6596 0.6638 0.7492; 0.8293 0.9186 0.7543", "Be": "0.3343 0.9996 0.5054; 0.5018 0.4156 0.7493; 0.3357 0.6680 0.7491; 0.6653 0.9998 0.0012", "Si": "0.3343 0.6626 0.2507; 0.3354 0.4993 0.5081; 0.8344 0.4168 0.2526; 0.6671 0.6654 0.2538", "N": "0.0007 0.9978 0.1920; 0.1682 0.2516 0.1918; 0.0007 0.1686 0.4401; 0.1770 0.4219 0.4437; 0.9997 0.9990 0.6925; 0.1663 0.2519 0.6918; 0.0000 0.1675 0.9438; 0.1674 0.4186 0.9414; 0.9914 0.4955 0.1956; 0.1788 0.7430 0.1940; 0.0007 0.6676 0.4404; 0.1726 0.9168 0.4441; 0.9988 0.4994 0.6915; 0.1724 0.7454 0.6937; 0.9987 0.6675 0.9465; 0.1672 0.9167 0.9410; 0.3340 0.9987 0.1881; 0.4981 0.2535 0.1893; 0.3344 0.1617 0.4431; 0.4897 0.4218 0.4408; 0.3346 0.0013 0.6862; 0.5008 0.2576 0.6946; 0.3327 0.1666 0.9396; 0.5002 0.4164 0.9371; 0.3331 0.5088 0.1896; 0.5007 0.7363 0.1967; 0.3339 0.6562 0.4327; 0.4939 0.9169 0.4401; 0.3380 0.5038 0.6823; 0.4943 0.7471 0.6910; 0.3352 0.6671 0.9328; 0.5065 0.9183 0.9434; 0.6654 0.0007 0.1870; 0.8322 0.2619 0.1942; 0.6647 0.1697 0.4381; 0.8329 0.4179 0.4316; 0.6653 0.0011 0.6889; 0.8332 0.2498 0.6907; 0.6670 0.1610 0.9454; 0.8329 0.4159 0.9417; 0.6753 0.5038 0.1975; 0.8219 0.7444 0.1948; 0.6652 0.6659 0.4318; 0.8326 0.9179 0.4399; 0.6626 0.4970 0.6909; 0.8308 0.7487 0.6920; 0.6662 0.6651 0.9416; 0.8277 0.9191 0.9453"}}, "run_times": ["one phase's search with PET-MAD, and its r²SCAN+rVV10 relaxations in our DFT code, 6 runs (96 atoms): 70 to 492 s each on 8 vCPUs (AMD EPYC, AMD EPYC 9755, Intel Xeon).", "one route's r²SCAN+rVV10 relaxations and elastic bands in our DFT code, with starts and steps from PET-MAD (96 atoms): 557 s on 8 vCPUs (AMD EPYC 9755).", "r²SCAN+rVV10 single points in our DFT code, with a search for lower electronic states and Bader charges (96 atoms): 342 s on 8 vCPUs (AMD EPYC 9755).", "the phases, bands and saddle relaxed again in r²SCAN, in our DFT code, with steps from PET-MAD (96 atoms): 229 s on 8 vCPUs (AMD EPYC 9755).", "r²SCAN single points in our DFT code, with a search for lower electronic states (96 atoms): 88 s on 8 vCPUs (AMD EPYC 9755).", "the phases, bands and saddle relaxed again in PBEsol, in our DFT code, with steps from PET-MAD (96 atoms): 331 s on 8 vCPUs (AMD EPYC 9755).", "PBEsol single points in our DFT code, with a search for lower electronic states (96 atoms): 69 s on 8 vCPUs (AMD EPYC 9755).", "the phases, bands and saddle relaxed again in LDA, in our DFT code, with steps from PET-MAD (96 atoms): 222 s on 8 vCPUs (AMD EPYC 9755).", "LDA single points in our DFT code, with a search for lower electronic states (96 atoms): 47 s on 8 vCPUs (AMD EPYC 9755).", "HSE06 single points in our DFT code, with a search for lower electronic states (96 atoms): 34 s on one H100."]}